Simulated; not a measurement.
{"formula": "La3InSe6", "space_group": "Cmc2_1", "property": "electric field gradients and quadrupole couplings", "method": {"name": "r²SCAN+rVV10", "program": "dft", "known_error": "In our tests on 74 crystals, 83 quadrupole couplings of various elements lay typically 10% from the measured ones, and within 25% four times in five, though small ones can be far off."}, "notes": ["The gradients are for atoms at rest. Vzz is the tensor's principal value of largest size. A coupling is the size of eQVzz/h, for the isotope's tabulated quadrupole moment Q (Stone, IAEA, INDC(NDS)-0833, 2021). A site's number counts its element's sites in the structure's order.", "Spin–orbit coupling is left out, which can move the gradients at and beside In. In our tests it moved some heavy elements' by next to nothing, and Bi's in Bi₂Se₃ by over half.", "The remaining notes are on the crystal's structure and ground state.", "The gap in r²SCAN+rVV10 is typically 20 to 30% too narrow, by our tests."], "caution": "The crystal's structure or ground state is in some doubt; see the notes after the results.", "structure": {"cell": {"a": 11.665, "b": 14.487, "c": 7.104}, "sites": [["La", "4a", 0, 0.0991, 0], ["La", "8b", 0.1852, 0.4011, 0.0869], ["In", "4a", 0, 0.3006, 0.6232], ["Se", "4a", 0, 0.2793, 0.2651], ["Se", "4a", 0, 0.4656, 0.7785], ["Se", "8b", 0.1617, 0.0293, 0.2925], ["Se", "8b", 0.1713, 0.2331, 0.8114]], "relaxed_in": "r²SCAN+rVV10", "starting_structure": "a calculated one from the Open Quantum Materials Database"}, "values": {"sites": {"La1": {"Vzz_1e21_V_per_m2": -4.28, "asymmetry": 0.62, "isotope": "139La", "quadrupole_coupling_size_MHz": 21.3, "highest_NQR_line_MHz": 4.39}, "La2": {"Vzz_1e21_V_per_m2": -7.3, "asymmetry": 0.47, "isotope": "139La", "quadrupole_coupling_size_MHz": 36.4, "highest_NQR_line_MHz": 7.62}, "In": {"Vzz_1e21_V_per_m2": -5.08, "asymmetry": 0.66, "Vzz_axis": "along c (towards a neighbouring Se)", "isotope": "115In", "quadrupole_coupling_size_MHz": 94.9, "highest_NQR_line_MHz": 15.2}, "Se1": {"Vzz_1e21_V_per_m2": 26.3, "asymmetry": 0.12}, "Se2": {"Vzz_1e21_V_per_m2": 14.2, "asymmetry": 0.08}, "Se3": {"Vzz_1e21_V_per_m2": -1.93, "asymmetry": 0.66}, "Se4": {"Vzz_1e21_V_per_m2": 19.1, "asymmetry": 0.28}}}, "ground_state": {"method": "r²SCAN+rVV10", "program": "dft", "energy_above_hull_meV_per_atom": 29, "magnetic_order": "none"}, "notes_on_the_results": {"notes": ["By Löwdin's projections, In's p orbital along the axis of Vzz holds 0.57 electrons, and the two across it 0.52 each on average. These counts move charge from anions to cations, so they compare only between sites with like neighbours, and to about 0.03 electron. In our tests an imbalance of under 0.2 electron followed the gradient poorly.", "The remaining notes are on the crystal's structure and ground state.", "The crystal lies 29 meV per atom above another structure of this formula, one built by analogy with a form of Pr₃InSe₆, in space group Pnnm."]}, "run_times": {"this_property": ["r²SCAN+rVV10 single point with electric field gradients (20 atoms, 64 k-points): 29 s on 16 vCPUs (AMD EPYC).", "r²SCAN+rVV10 single point (20 atoms, 64 k-points): 39 s on 16 vCPUs (AMD EPYC).", "Together these used 18 vCPU-minutes."]}}